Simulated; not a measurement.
{"formula": "CaAlSiO4F", "space_group": "C2/c", "property": "Seebeck coefficient against doping and temperature", "of": {"carriers": "electrons"}, "method": {"name": "Boltzmann equation at a constant relaxation time, on r²SCAN's bands with spin–orbit coupling", "program": "The DFT code and BoltzTraP2 26.3.1"}, "notes": ["BoltzTraP2 interpolated the bands from 164 k-points that symmetry leaves distinct, and misses further points near the edges by about 1 meV.", "Each mass is that of one parabolic band with as many electrons and the same conductivity or Seebeck coefficient.", "The values without an axis are for grains of all orientations side by side. In so low a symmetry the axes are the conductivity's principal ones, which are found anew at each doping and temperature.", "While one sign of carrier conducts, the coefficient depends on how the relaxation time changes with energy, and not on its length. The second set of values has scattering in proportion to the density of states, which in doped crystals missed measurements by more, nearly always falling short, and sometimes had the wrong sign.", "The highest power factor is sought among the dopings of 10¹⁷ to 10²¹ per cm³ that give the coefficient the carriers' own sign, and leave the Fermi level within 0.5 eV of the gap.", "Doping only moves the Fermi level in the static crystal's bands, which is crude at 10²¹ per cm³. Phonon drag and polarons are left out, and whether the crystal can be so doped or so heated isn't calculated.", "The remaining notes are on the crystal's structure and ground state.", "The gap in r²SCAN is typically 20 to 30% too narrow, by our tests."], "caution": "Some of these results are doubtful; see the notes after them.", "structure": {"cell": {"a": 6.445, "b": 8.503, "c": 6.923, "beta": 114.81}, "sites": [["Ca", "4e", 0, 0.3356, 0.25], ["Al", "4a", 0, 0, 0], ["Si", "4e", 0, 0.6855, 0.25], ["O", "8f", 0.0981, 0.2054, 0.6113], ["O", "8f", 0.196, 0.4345, 0.9075], ["F", "4e", 0, 0.0676, 0.25]], "relaxed_in": "r²SCAN", "starting_structure": "a measured one from the Crystallography Open Database"}, "values": {"net_doping_per_cm3": [1e+18, 1e+19, 1e+20, 1e+21], "seebeck_coefficient_microvolt_per_K": {"300 K": [-404, -213, -69, null], "600 K": [-494, -299, -125, null], "900 K": [-548, -351, -167, null]}, "seebeck_coefficient_with_scattering_by_density_of_states_microvolt_per_K": {"300 K": [-354, -170, -44, null], "600 K": [-445, -251, -87, null], "900 K": [-497, -301, -122, null]}, "seebeck_coefficient_by_axis_microvolt_per_K": {"best conducting": {"300 K": [-405, -214, -70, null], "600 K": [-496, -300, -127, null], "900 K": [-551, -354, -170, null]}, "second": {"300 K": [-404, -213, -68, null], "600 K": [-493, -298, -123, null], "900 K": [-546, -349, -165, null]}, "third": {"300 K": [-404, -213, -68, null], "600 K": [-494, -298, -124, null], "900 K": [-547, -350, -166, null]}}, "conductivity_over_relaxation_time_1e18_per_ohm_m_s": {"300 K": [0.056, 0.56, 5.3, null], "600 K": [0.054, 0.54, 5.2, null], "900 K": [0.052, 0.52, 5.1, null]}, "conductivity_over_relaxation_time_by_axis_1e18_per_ohm_m_s": {"best conducting": {"300 K": [0.067, 0.66, 6.4, null], "600 K": [0.065, 0.65, 6.3, null], "900 K": [0.064, 0.63, 6.2, null]}, "second": {"300 K": [0.051, 0.51, 4.8, null], "600 K": [0.049, 0.49, 4.7, null], "900 K": [0.047, 0.47, 4.5, null]}, "third": {"300 K": [0.05, 0.5, 4.7, null], "600 K": [0.048, 0.48, 4.6, null], "900 K": [0.047, 0.46, 4.5, null]}}, "fermi_level_above_the_conduction_band_bottom_eV": {"300 K": [-0.06, 0.01, 0.15, null], "600 K": [-0.17, -0.04, 0.13, null], "900 K": [-0.3, -0.12, 0.11, null]}, "conductivity_mass_in_electron_masses": {"300 K": [0.5, 0.51, 0.53, null], "600 K": [0.52, 0.52, 0.54, null], "900 K": [0.54, 0.54, 0.56, null]}, "seebeck_mass_in_electron_masses": {"300 K": [0.5, 0.5, 0.51, null], "600 K": [0.5, 0.5, 0.51, null], "900 K": [0.51, 0.51, 0.52, null]}, "highest_power_factor_over_relaxation_time_1e10_W_per_m_K2_s": {"300 K": 2.9, "600 K": 8.1, "900 K": 15}, "doping_at_that_power_factor_per_cm3": {"300 K": 3e+19, "600 K": 9e+19, "900 K": 2e+20}, "seebeck_coefficient_at_that_power_factor_microvolt_per_K": {"300 K": -130, "600 K": -135, "900 K": -138}, "gap_of_these_bands_eV": 6.18}, "ground_state": {"method": "r²SCAN", "program": "dft", "energy_above_hull_meV_per_atom": 0, "magnetic_order": "none"}, "notes_on_the_results": {"notes": ["The bands have a gap of 6.18 eV, against a gap of 6.18 eV without spin–orbit coupling.", "Within 0.3 eV of their bottom, the conduction bands have minima at Γ (one valley).", "A null Seebeck coefficient at one doping is where the Fermi level would lie over 0.5 eV beyond the gap, which wasn't calculated."], "on_the_method": {"known_error": "In our only tests with gaps over 1 eV in r²SCAN, on three oxides and TiCoSb, whose gaps reach 2.2 eV, it fell short of all 14 measured coefficients, typically by a third."}}, "run_times": {"this_property": ["r²SCAN+SOC single point with band energies, 3 runs (16 atoms, 63 k-points): from 15 s (bands at 40 k-points) to 22 s (bands at 76 k-points) on 16 vCPUs (AMD EPYC), summing to 57 s.", "BoltzTraP2, band interpolation and Boltzmann transport (16 atoms, 9 bands, 164 irreducible k-points): 7 s on 4 vCPUs (AMD EPYC).", "BoltzTraP2, band interpolation and search for valleys (16 atoms, 9 bands, 164 irreducible k-points): 3 s on 4 vCPUs (AMD EPYC).", "Together these used 16 vCPU-minutes."]}}